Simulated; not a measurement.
{"formula": "Au2(SeO3)2(SeO4)", "space_group": "Cmc2_1", "property": "infrared spectrum", "method": {"name": "r²SCAN+rVV10, from the harmonic vibrations at Γ and the Born charges, with the response to a field in r²SCAN", "program": "dft", "known_error": "In our tests of r²SCAN on 200 measured infrared and Raman lines of 41 crystals, half of the frequencies were within 1.6% and nine in ten within 7%, soft ones worst, but no intensity was compared with a measurement."}, "notes": ["By symmetry, the optical modes are 21A2, seen in Raman spectra alone; and 23A1 + 20B1 + 23B2, seen in both Raman and infrared spectra.", "Only a few kinds of bond are examined in naming a mode's motion, so it may also stretch others.", "The lines are at their harmonic, transverse frequencies. Stability away from Γ wasn't calculated. Intensities are areas, averaged over directions and for a mole of the formula as it's written. A relative one has the largest as 100, and is null where symmetry forbids the line. Brackets give the direction of the field that is absorbed. Only the main shares of the kinetic energy are given.", "The values leave out spin–orbit coupling.", "The remaining notes are on the crystal's structure and ground state.", "In our tests on compounds of Rh, Ir, Pd, Pt or Au with oxygen or a halogen, the gap in r²SCAN+rVV10 was typically 30 to 50% narrower than HSE06's, which may itself be too wide."], "values": {"infrared_active_lines": 66, "strongest_line_cm-1": 654, "its_intensity_km_per_mol": 4049, "total_intensity_km_per_mol": 8790, "highest_polar_longitudinal_frequency_cm-1": 968, "lines": [{"frequency_cm-1": 27, "symmetry": "A1 (∥ c)", "relative_intensity": 0, "raman_active": true, "kinetic_energy": "Au 50%, Se 30%, O 20%"}, {"frequency_cm-1": 47, "symmetry": "A2", "relative_intensity": null, "raman_active": true, "kinetic_energy": "Au 50%, Se 31%, O 19%"}, {"frequency_cm-1": 53, "symmetry": "B1 (∥ a)", "relative_intensity": 0, "raman_active": true, "kinetic_energy": "Au 54%, O 30%, Se 17%"}, {"frequency_cm-1": 53, "symmetry": "A2", "relative_intensity": null, "raman_active": true, "kinetic_energy": "Au 58%, O 21%, Se 21%"}, {"frequency_cm-1": 63, "symmetry": "B1 (∥ a)", "relative_intensity": 0, "raman_active": true, "kinetic_energy": "Au 55%, Se 27%, O 18%"}, {"frequency_cm-1": 65, "symmetry": "B2 (∥ b)", "relative_intensity": 0, "raman_active": true, "kinetic_energy": "O 54%, Se 39%", "motion": "shifts SeO₄ groups"}, {"frequency_cm-1": 69, "symmetry": "A2", "relative_intensity": null, "raman_active": true, "kinetic_energy": "Au 53%, O 28%, Se 19%"}, {"frequency_cm-1": 71, "symmetry": "A1 (∥ c)", "relative_intensity": 0, "raman_active": true, "kinetic_energy": "O 62%, Se 29%"}, {"frequency_cm-1": 73, "symmetry": "B2 (∥ b)", "relative_intensity": 0, "raman_active": true, "kinetic_energy": "Au 62%, O 24%"}, {"frequency_cm-1": 96, "symmetry": "B2 (∥ b)", "relative_intensity": 0, "raman_active": true, "kinetic_energy": "Se 46%, O 37%, Au 17%", "motion": "shifts SeO₄ groups"}, {"frequency_cm-1": 96, "symmetry": "A1 (∥ c)", "relative_intensity": 0, "raman_active": true, "kinetic_energy": "Se 46%, O 36%, Au 18%", "motion": "shifts SeO₄ groups"}, {"frequency_cm-1": 108, "symmetry": "B1 (∥ a)", "relative_intensity": 0, "raman_active": true, "kinetic_energy": "O 83%"}, {"frequency_cm-1": 109, "symmetry": "A1 (∥ c)", "relative_intensity": 0, "raman_active": true, "kinetic_energy": "Au 48%, O 27%, Se 25%"}, {"frequency_cm-1": 109, "symmetry": "B2 (∥ b)", "relative_intensity": 0, "raman_active": true, "kinetic_energy": "Au 59%, O 21%, Se 20%"}, {"frequency_cm-1": 118, "symmetry": "A2", "relative_intensity": null, "raman_active": true, "kinetic_energy": "O 83%"}, {"frequency_cm-1": 131, "symmetry": "A1 (∥ c)", "relative_intensity": 0, "raman_active": true, "kinetic_energy": "O 66%, Se 23%", "motion": "turns SeO₃ groups"}, {"frequency_cm-1": 134, "symmetry": "B1 (∥ a)", "relative_intensity": 0, "raman_active": true, "kinetic_energy": "Se 47%, O 42%"}, {"frequency_cm-1": 136, "symmetry": "A2", "relative_intensity": null, "raman_active": true, "kinetic_energy": "O 37%, Se 36%, Au 26%"}, {"frequency_cm-1": 140, "symmetry": "B1 (∥ a)", "relative_intensity": 0, "raman_active": true, "kinetic_energy": "Se 41%, Au 32%, O 27%"}, {"frequency_cm-1": 141, "symmetry": "B2 (∥ b)", "relative_intensity": 0, "raman_active": true, "kinetic_energy": "O 78%, Se 17%", "motion": "turns SeO₃ groups"}, {"frequency_cm-1": 146, "symmetry": "A1 (∥ c)", "relative_intensity": 0, "raman_active": true, "kinetic_energy": "Se 44%, Au 34%, O 22%"}, {"frequency_cm-1": 150, "symmetry": "B2 (∥ b)", "relative_intensity": 0, "raman_active": true, "kinetic_energy": "Se 54%, Au 23%, O 23%", "motion": "shifts SeO₃ groups"}, {"frequency_cm-1": 162, "symmetry": "A2", "relative_intensity": null, "raman_active": true, "kinetic_energy": "Se 55%, O 38%"}, {"frequency_cm-1": 167, "symmetry": "A2", "relative_intensity": null, "raman_active": true, "kinetic_energy": "Se 51%, O 35%"}, {"frequency_cm-1": 169, "symmetry": "B1 (∥ a)", "relative_intensity": 0, "raman_active": true, "kinetic_energy": "Se 56%, O 36%"}, {"frequency_cm-1": 186, "symmetry": "A1 (∥ c)", "relative_intensity": 0, "raman_active": true, "kinetic_energy": "Se 49%, O 46%"}, {"frequency_cm-1": 187, "symmetry": "B2 (∥ b)", "relative_intensity": 0, "raman_active": true, "kinetic_energy": "Se 46%, O 40%", "motion": "shifts SeO₃ groups"}, {"frequency_cm-1": 189, "symmetry": "A1 (∥ c)", "relative_intensity": 0, "raman_active": true, "kinetic_energy": "O 49%, Se 33%, Au 18%"}, {"frequency_cm-1": 196, "symmetry": "A2", "relative_intensity": null, "raman_active": true, "kinetic_energy": "O 62%, Au 25%"}, {"frequency_cm-1": 197, "symmetry": "B2 (∥ b)", "relative_intensity": 0, "raman_active": true, "kinetic_energy": "O 62%, Se 33%"}, {"frequency_cm-1": 197, "symmetry": "A2", "relative_intensity": null, "raman_active": true, "kinetic_energy": "O 79%, Se 15%"}, {"frequency_cm-1": 200, "symmetry": "B1 (∥ a)", "relative_intensity": 1, "raman_active": true, "kinetic_energy": "O 53%, Au 31%, Se 16%"}, {"frequency_cm-1": 202, "symmetry": "A1 (∥ c)", "relative_intensity": 0, "raman_active": true, "kinetic_energy": "O 64%, Se 20%, Au 16%"}, {"frequency_cm-1": 206, "symmetry": "B1 (∥ a)", "relative_intensity": 0, "raman_active": true, "kinetic_energy": "O 90%"}, {"frequency_cm-1": 208, "symmetry": "B2 (∥ b)", "relative_intensity": 0, "raman_active": true, "kinetic_energy": "O 59%, Se 24%, Au 17%"}, {"frequency_cm-1": 272, "symmetry": "A2", "relative_intensity": null, "raman_active": true, "kinetic_energy": "O 66%, Se 20%"}, {"frequency_cm-1": 273, "symmetry": "B1 (∥ a)", "relative_intensity": 0, "raman_active": true, "kinetic_energy": "O 81%"}, {"frequency_cm-1": 287, "symmetry": "A1 (∥ c)", "relative_intensity": 0, "raman_active": true, "kinetic_energy": "O 88%", "motion": "bends SeO₄ groups"}, {"frequency_cm-1": 292, "symmetry": "B2 (∥ b)", "relative_intensity": 0, "raman_active": true, "kinetic_energy": "O 85%", "motion": "bends SeO₄ groups"}, {"frequency_cm-1": 296, "symmetry": "A2", "relative_intensity": null, "raman_active": true, "kinetic_energy": "O 73%, Se 25%"}, {"frequency_cm-1": 297, "symmetry": "B1 (∥ a)", "relative_intensity": 3, "raman_active": true, "kinetic_energy": "O 60%, Se 35%"}, {"frequency_cm-1": 314, "symmetry": "A1 (∥ c)", "relative_intensity": 0, "raman_active": true, "kinetic_energy": "O 86%", "motion": "bends SeO₃ groups"}, {"frequency_cm-1": 315, "symmetry": "B2 (∥ b)", "relative_intensity": 0, "raman_active": true, "kinetic_energy": "O 85%, Se 15%", "motion": "bends SeO₃ groups"}, {"frequency_cm-1": 334, "symmetry": "B2 (∥ b)", "relative_intensity": 0, "raman_active": true, "kinetic_energy": "O 63%, Se 22%, Au 16%"}, {"frequency_cm-1": 339, "symmetry": "A1 (∥ c)", "relative_intensity": 0, "raman_active": true, "kinetic_energy": "O 58%, Se 27%, Au 15%"}, {"frequency_cm-1": 353, "symmetry": "A1 (∥ c)", "relative_intensity": 0, "raman_active": true, "kinetic_energy": "O 80%, Se 19%", "motion": "bends SeO₄ groups"}, {"frequency_cm-1": 354, "symmetry": "B2 (∥ b)", "relative_intensity": 2, "raman_active": true, "kinetic_energy": "O 75%, Se 24%", "motion": "bends SeO₄ groups"}, {"frequency_cm-1": 371, "symmetry": "A2", "relative_intensity": null, "raman_active": true, "kinetic_energy": "O 69%, Se 29%", "motion": "bends SeO₄ groups"}, {"frequency_cm-1": 374, "symmetry": "B1 (∥ a)", "relative_intensity": 4, "raman_active": true, "kinetic_energy": "O 79%, Se 18%", "motion": "bends SeO₃ groups"}, {"frequency_cm-1": 382, "symmetry": "A2", "relative_intensity": null, "raman_active": true, "kinetic_energy": "O 87%", "motion": "bends SeO₃ groups"}, {"frequency_cm-1": 382, "symmetry": "B1 (∥ a)", "relative_intensity": 7, "raman_active": true, "kinetic_energy": "O 77%, Se 22%", "motion": "bends SeO₄ groups"}, {"frequency_cm-1": 458, "symmetry": "B1 (∥ a)", "relative_intensity": 0, "raman_active": true, "kinetic_energy": "O 77%"}, {"frequency_cm-1": 459, "symmetry": "A1 (∥ c)", "relative_intensity": 0, "raman_active": true, "kinetic_energy": "O 77%"}, {"frequency_cm-1": 460, "symmetry": "B2 (∥ b)", "relative_intensity": 2, "raman_active": true, "kinetic_energy": "O 77%, Au 15%"}, {"frequency_cm-1": 460, "symmetry": "A2", "relative_intensity": null, "raman_active": true, "kinetic_energy": "O 77%, Au 15%"}, {"frequency_cm-1": 510, "symmetry": "B1 (∥ a)", "relative_intensity": 0, "raman_active": true, "kinetic_energy": "O 97%", "motion": "stretches Au–O"}, {"frequency_cm-1": 512, "symmetry": "A2", "relative_intensity": null, "raman_active": true, "kinetic_energy": "O 97%"}, {"frequency_cm-1": 527, "symmetry": "B2 (∥ b)", "relative_intensity": 0, "raman_active": true, "kinetic_energy": "O 98%", "motion": "bends SeO₃ groups"}, {"frequency_cm-1": 528, "symmetry": "A1 (∥ c)", "relative_intensity": 0, "raman_active": true, "kinetic_energy": "O 98%"}, {"frequency_cm-1": 545, "symmetry": "B1 (∥ a)", "relative_intensity": 4, "raman_active": true, "kinetic_energy": "O 87%", "motion": "stretches Au–O"}, {"frequency_cm-1": 546, "symmetry": "A2", "relative_intensity": null, "raman_active": true, "kinetic_energy": "O 88%", "motion": "stretches Au–O"}, {"frequency_cm-1": 548, "symmetry": "A1 (∥ c)", "relative_intensity": 3, "raman_active": true, "kinetic_energy": "O 83%, Se 16%", "motion": "bends SeO₃ groups"}, {"frequency_cm-1": 560, "symmetry": "B1 (∥ a)", "relative_intensity": 0, "raman_active": true, "kinetic_energy": "O 86%", "motion": "bends SeO₃ groups"}, {"frequency_cm-1": 563, "symmetry": "B2 (∥ b)", "relative_intensity": 1, "raman_active": true, "kinetic_energy": "O 85%"}, {"frequency_cm-1": 570, "symmetry": "A2", "relative_intensity": null, "raman_active": true, "kinetic_energy": "O 85%", "motion": "bends SeO₃ groups"}, {"frequency_cm-1": 588, "symmetry": "A1 (∥ c)", "relative_intensity": 7, "raman_active": true, "kinetic_energy": "O 86%", "motion": "stretches Au–O"}, {"frequency_cm-1": 601, "symmetry": "B2 (∥ b)", "relative_intensity": 1, "raman_active": true, "kinetic_energy": "O 87%"}, {"frequency_cm-1": 651, "symmetry": "A1 (∥ c)", "relative_intensity": 0, "raman_active": true, "kinetic_energy": "O 89%", "motion": "stretches Se–O antisymmetrically"}, {"frequency_cm-1": 654, "symmetry": "B2 (∥ b)", "relative_intensity": 100, "raman_active": true, "kinetic_energy": "O 89%", "motion": "stretches Se–O antisymmetrically"}, {"frequency_cm-1": 659, "symmetry": "B1 (∥ a)", "relative_intensity": 0, "raman_active": true, "kinetic_energy": "O 89%", "motion": "stretches Se–O antisymmetrically"}, {"frequency_cm-1": 663, "symmetry": "A2", "relative_intensity": null, "raman_active": true, "kinetic_energy": "O 89%", "motion": "stretches Se–O antisymmetrically"}, {"frequency_cm-1": 663, "symmetry": "B1 (∥ a)", "relative_intensity": 55, "raman_active": true, "kinetic_energy": "O 89%", "motion": "stretches Se–O antisymmetrically"}, {"frequency_cm-1": 673, "symmetry": "A2", "relative_intensity": null, "raman_active": true, "kinetic_energy": "O 89%", "motion": "stretches Se–O antisymmetrically"}, {"frequency_cm-1": 679, "symmetry": "A1 (∥ c)", "relative_intensity": 0, "raman_active": true, "kinetic_energy": "O 88%", "motion": "stretches Se–O antisymmetrically"}, {"frequency_cm-1": 684, "symmetry": "B2 (∥ b)", "relative_intensity": 0, "raman_active": true, "kinetic_energy": "O 88%", "motion": "stretches Se–O"}, {"frequency_cm-1": 723, "symmetry": "A2", "relative_intensity": null, "raman_active": true, "kinetic_energy": "O 87%", "motion": "stretches Se–O antisymmetrically"}, {"frequency_cm-1": 740, "symmetry": "B2 (∥ b)", "relative_intensity": 0, "raman_active": true, "kinetic_energy": "O 92%", "motion": "stretches Se–O"}, {"frequency_cm-1": 749, "symmetry": "A1 (∥ c)", "relative_intensity": 2, "raman_active": true, "kinetic_energy": "O 93%", "motion": "stretches Se–O"}, {"frequency_cm-1": 754, "symmetry": "B1 (∥ a)", "relative_intensity": 0, "raman_active": true, "kinetic_energy": "O 86%", "motion": "stretches Se–O antisymmetrically"}, {"frequency_cm-1": 846, "symmetry": "A1 (∥ c)", "relative_intensity": 3, "raman_active": true, "kinetic_energy": "O 94%", "motion": "stretches Se–O"}, {"frequency_cm-1": 850, "symmetry": "B1 (∥ a)", "relative_intensity": 0, "raman_active": true, "kinetic_energy": "O 93%", "motion": "stretches Se–O"}, {"frequency_cm-1": 853, "symmetry": "B2 (∥ b)", "relative_intensity": 3, "raman_active": true, "kinetic_energy": "O 93%", "motion": "stretches Se–O"}, {"frequency_cm-1": 854, "symmetry": "A2", "relative_intensity": null, "raman_active": true, "kinetic_energy": "O 93%", "motion": "stretches Se–O"}, {"frequency_cm-1": 900, "symmetry": "A1 (∥ c)", "relative_intensity": 0, "raman_active": true, "kinetic_energy": "O 89%", "motion": "stretches Se–O"}, {"frequency_cm-1": 903, "symmetry": "B2 (∥ b)", "relative_intensity": 3, "raman_active": true, "kinetic_energy": "O 90%", "motion": "stretches Se–O"}, {"frequency_cm-1": 953, "symmetry": "A1 (∥ c)", "relative_intensity": 8, "raman_active": true, "kinetic_energy": "O 77%, Se 23%", "motion": "stretches Se–O antisymmetrically"}, {"frequency_cm-1": 968, "symmetry": "B2 (∥ b)", "relative_intensity": 0, "raman_active": true, "kinetic_energy": "O 76%, Se 24%", "motion": "stretches Se–O antisymmetrically"}]}, "structure": {"cell": {"a": 16.738, "b": 6.293, "c": 8.269}, "sites": [["Au", "8b", 0.1597, 0.0324, 0], ["Se", "4a", 0, 0.1351, 0.6558], ["Se", "8b", 0.1605, 0.4587, 0.3785], ["O", "4a", 0, 0.2349, 0.476], ["O", "4a", 0, 0.2897, 0.8111], ["O", "8b", 0.0793, 0.0362, 0.1783], ["O", "8b", 0.1533, 0.3461, 0.0219], ["O", "8b", 0.1698, 0.2776, 0.535], ["O", "8b", 0.2402, 0.0287, 0.8212]], "relaxed_in": "r²SCAN+rVV10", "starting_structure": "a measured one from the Crystallography Open Database"}, "ground_state": {"method": "r²SCAN+rVV10", "program": "dft", "energy_above_hull_meV_per_atom": 8, "magnetic_order": "none"}, "notes_on_the_results": {"notes": ["The Born charges, as means over directions and each element's atoms, are 2.52 for Au, 3.39 for Se and −1.52 for O. A line's dipole needn't follow from the mean Born charges, since their principal values run from 0.91 to 3.87 for Au, from 1.88 to 5.95 for Se and from −4.03 to −0.49 for O."]}, "run_times": {"this_property": ["r²SCAN+rVV10 finite-difference Γ-point phonons with their ground state (30 atoms, 48 k-points): 5.9 min on 16 vCPUs (AMD EPYC).", "r²SCAN DFPT permittivity and Born charges with their ground state (30 atoms, 48 k-points, further k-points of its own for the field's response): 4.3 min on 16 vCPUs (AMD EPYC).", "Together these used 2.7 vCPU-hours."]}}